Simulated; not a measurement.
{"formula": "Ba3Se4I2", "space_group": "C2/c", "property": "electric field gradients and quadrupole couplings", "method": {"name": "r²SCAN+rVV10", "program": "dft", "known_error": "In our tests on 74 crystals, 83 quadrupole couplings of various elements lay typically 10% from the measured ones, and within 25% four times in five, though small ones can be far off."}, "notes": ["The gradients are for atoms at rest. Vzz is the tensor's principal value of largest size. A coupling is the size of eQVzz/h, for the isotope's tabulated quadrupole moment Q (Stone, IAEA, INDC(NDS)-0833, 2021). A site's number counts its element's sites in the structure's order.", "Spin–orbit coupling is left out, which can move the gradients at and beside I. In our tests it moved some heavy elements' by next to nothing, and Bi's in Bi₂Se₃ by over half.", "The remaining notes are on the crystal's structure and ground state.", "The gap in r²SCAN+rVV10 is typically 20 to 30% too narrow, by our tests."], "structure": {"cell": {"a": 15.176, "b": 10.429, "c": 8.385, "beta": 103.35}, "sites": [["Ba", "4e", 0, 0.1645, 0.25], ["Ba", "8f", 0.1727, 0.4041, 0.7436], ["Se", "8f", 0.0374, 0.3986, 0.9995], ["Se", "8f", 0.1968, 0.295, 0.3857], ["I", "8f", 0.1325, 0.0983, 0.928]], "relaxed_in": "r²SCAN+rVV10", "starting_structure": "a calculated one from the Open Quantum Materials Database"}, "values": {"sites": {"Ba1": {"Vzz_1e21_V_per_m2": 8.14, "asymmetry": 0.55, "isotope": "137Ba", "quadrupole_coupling_size_MHz": 46.4, "highest_NQR_line_MHz": 24.3}, "Ba2": {"Vzz_1e21_V_per_m2": 6.67, "asymmetry": 0.76, "isotope": "137Ba", "quadrupole_coupling_size_MHz": 38.1, "highest_NQR_line_MHz": 20.8}, "Se1": {"Vzz_1e21_V_per_m2": 56.4, "asymmetry": 0.1}, "Se2": {"Vzz_1e21_V_per_m2": 58.9, "asymmetry": 0.09}, "I": {"Vzz_1e21_V_per_m2": -5.36, "asymmetry": 0.24, "Vzz_axis": "at 83° to its shortest bond (to Ba)", "isotope": "127I", "quadrupole_coupling_size_MHz": 89.2, "highest_NQR_line_MHz": 26.5}}}, "ground_state": {"method": "r²SCAN+rVV10", "program": "dft", "energy_above_hull_meV_per_atom": 0, "magnetic_order": "none"}, "notes_on_the_results": {"notes": ["By Löwdin's projections, I's p orbital along the axis of Vzz holds 1.80 electrons, and the two across it 1.78 each on average. These counts move charge from anions to cations, so they compare only between sites with like neighbours, and to about 0.03 electron. In our tests an imbalance of under 0.2 electron followed the gradient poorly."]}, "run_times": {"this_property": ["r²SCAN+rVV10 single point with electric field gradients (18 atoms, 64 k-points): 18 s on 16 vCPUs (AMD EPYC).", "r²SCAN+rVV10 single point (18 atoms, 64 k-points): 34 s on 16 vCPUs (AMD EPYC).", "Together these used 14 vCPU-minutes."]}}